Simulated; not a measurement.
{"formula": "Ba2I3Br", "space_group": "C2/m", "property": "electric field gradients and quadrupole couplings", "method": {"name": "r²SCAN+rVV10", "program": "dft", "known_error": "In our tests on 74 crystals, 83 quadrupole couplings of various elements lay typically 10% from the measured ones, and within 25% four times in five, though small ones can be far off."}, "notes": ["The gradients are for atoms at rest. Vzz is the tensor's principal value of largest size. A coupling is the size of eQVzz/h, for the isotope's tabulated quadrupole moment Q (Stone, IAEA, INDC(NDS)-0833, 2021). A site's number counts its element's sites in the structure's order.", "Spin–orbit coupling is left out, which can move the gradients at and beside I. In our tests it moved some heavy elements' by next to nothing, and Bi's in Bi₂Se₃ by over half.", "The remaining notes are on the crystal's structure and ground state.", "The gap of a halide in r²SCAN+rVV10 is typically 25 to 35% too narrow, by our tests.", "With spin–orbit coupling a gap in r²SCAN+rVV10 is usually too narrow, so it needn't be nearer the real one than the gap without."], "caution": "Some of these results are doubtful; see the notes after them.", "structure": {"cell": {"a": 19.094, "b": 5.235, "c": 12.209, "beta": 113.02}, "sites": [["Ba", "4i", 0.1109, 0, 0.4151], ["Ba", "4i", 0.3598, 0, 0.166], ["I", "4i", 0.162, 0, 0.0283], ["I", "4i", 0.2885, 0, 0.3958], ["I", "4i", 0.4466, 0, 0.7836], ["Br", "4i", 0.0722, 0, 0.6578]], "relaxed_in": "r²SCAN+rVV10", "starting_structure": "a calculated one from the Alexandria database"}, "values": {"sites": {"Ba1": {"Vzz_1e21_V_per_m2": -1.43, "asymmetry": 0.89, "isotope": "137Ba", "quadrupole_coupling_size_MHz": 8.18, "highest_NQR_line_MHz": 4.6}, "Ba2": {"Vzz_1e21_V_per_m2": 2.13, "asymmetry": 0.01, "isotope": "137Ba", "quadrupole_coupling_size_MHz": 12.2, "highest_NQR_line_MHz": 6.09}, "I1": {"Vzz_1e21_V_per_m2": -3.56, "asymmetry": 0.8, "isotope": "127I", "quadrupole_coupling_size_MHz": 59.3, "highest_NQR_line_MHz": 16.2}, "I2": {"Vzz_1e21_V_per_m2": 3.11, "asymmetry": 0.1, "isotope": "127I", "quadrupole_coupling_size_MHz": 51.7, "highest_NQR_line_MHz": 15.5}, "I3": {"Vzz_1e21_V_per_m2": -2.63, "asymmetry": 0.44, "isotope": "127I", "quadrupole_coupling_size_MHz": 43.8, "highest_NQR_line_MHz": 12.7}, "Br": {"Vzz_1e21_V_per_m2": -1.13, "asymmetry": 0.99, "isotope": "79Br", "quadrupole_coupling_size_MHz": 8.42, "highest_NQR_line_MHz": 4.85}}}, "ground_state": {"method": "r²SCAN+rVV10", "program": "dft", "energy_above_hull_meV_per_atom": 78, "magnetic_order": "none"}, "notes_on_the_results": {"notes": ["By Löwdin's projections, Br's p orbital along the axis of Vzz holds 1.82 electrons, and the two across it 1.82 each on average. These counts move charge from anions to cations, so they compare only between sites with like neighbours, and to about 0.03 electron. In our tests an imbalance of under 0.2 electron followed the gradient poorly.", "Where the asymmetry is near 1, Vzz's sign and axis say little."]}, "run_times": {"this_property": ["r²SCAN+rVV10 single point with electric field gradients (12 atoms, 81 k-points): 16 s on 16 vCPUs (Intel Xeon).", "r²SCAN+rVV10 single point (12 atoms, 81 k-points): 31 s on 16 vCPUs (Intel Xeon).", "Together these used 13 vCPU-minutes."]}}